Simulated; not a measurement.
{"what": "Decomposition of IrO3 in the gas", "formula": "IrO3", "about": "The first step by which one uncharged molecule falls into two, in the gas, which competes with atomic layer deposition. Routes of several steps, chains of radicals, reactions between molecules and those on surfaces weren't searched, and any of them can be far faster. The molecule is a precursor, a co-reactant or a possible by-product of a cycle that deposits a conductor, and may never have been made. Formulas show which atoms are joined, and no multiple bonds.", "method": {"program": "The DFT code, in Gaussian basis sets, with all electrons and scalar relativity (X2C), but for the values that are marked as in plane waves.", "search": "The learned potential OrbMol-v2 searched each species' shapes, conformers and spins. It also ranked the breaking of every bond outside a ring, and the usual eliminations, in which an atom or group moves through a ring of up to six to another that then leaves. It sought the saddles of up to six with low products. DFT followed the loss of each ligand from a metal, and what the potential found likeliest of the rest. Retro-ene steps, those that break two bonds of a ring, and most within one alkyl group weren't searched.", "structures": "The lowest few forms of each low spin, and the saddles, were relaxed in PBE0-D3(BJ), which also gave the harmonic vibrations. That used x2c-TZVPPall on C and H, and the energies' basis on other atoms.", "energies": "Single points on those structures, each with a search for lower electronic states, in x2c-TZVPPall (quadruple zeta from K on) with added diffuse functions, and with no counterpoise correction. Open shells are unrestricted, and so is a singlet where that lowers it. Each species has the spin that is lowest in ωB97M-V, which is the main method, and a saddle has the molecule's. ωB97M(2) is a double hybrid, which can fail badly for a partly filled d shell.", "CCSD(T)": "On restricted Hartree–Fock orbitals, in x2c-TZVPPall, plus MP2's change on going to x2c-QZVPPall with added diffuse functions. Hf to Hg instead have cc-pwCVTZ-PP and cc-pwCVQZ-PP, with core potentials. The valence is correlated, with any shells just under it. It isn't extrapolated to a complete basis.", "plane_waves": "Four functionals that are used on metals' surfaces are shown for comparison, and enter no rate. They are PAW single points on the same structures and spins, with 10 Å or more between periodic images, and cutoffs centred on 510 or 570 eV. RPBE has no dispersion, and optB88-vdW is close kin to rev-vdW-DF2, so their agreement shows little.", "thermal_terms": "An ideal gas of rigid rotors with unscaled harmonic vibrations, in one conformer. The entropy of modes under about 100 cm⁻¹ is damped by Grimme's formula. All the methods share these terms, and the spin–orbit shift.", "charges_and_bond_orders": "Intrinsic charges come from the DFT code's own form of intrinsic atomic orbitals, and bond orders are Wiberg–Mayer indices in similar orbitals.", "rates": "A channel with a saddle has transition-state theory's rate, with no tunnelling. One without is a rough ceiling, as no path was calculated: the equilibrium constant, times the rate at which its products would rejoin at every collision of hard spheres 5 Å across. That ceiling and kT/h cap every channel. A barrier to rejoining, a change of spin or the need to line up can make the real rate lower by powers of ten. Each is then slowed to 100 Pa of N2 by Lindemann and Hinshelwood's formula, with strong collisions and harmonic states. They're forward rates alone, and an error of 10 kJ/mol changes one 8-fold at 300 °C. The shared entropies' error can be tenfold too, and isn't in the spread."}, "check_against_measurements": "On 30 measured transition metals' bond enthalpies (nearly all to F, Cl or methyl, and none of them to Zr or Hf), ωB97M-V is off by a mean of 18 kJ/mol (4.8%), and passes the marks that were set beforehand. Those had too few cases like this molecule's fastest channel to check it. Against 5 measured rates of silanes' and aluminium alkyls' eliminations at high pressure, the rates were off by a mean factor of 18.1 in ωB97M-V, 19.8 in PBE0-D3(BJ) and 86.0 in r²SCAN-D4. As free-energy barriers, in ωB97M-V, 8 differences between them of over 0.2 eV (0.68 on average) were 29% off, and 100% had the right sign. So ωB97M-V missed our pass mark (tenfold, with differences under 50% off and 85% right in sign). No transition metal's rate was checked, nor the slowing at low pressure.", "searched": {"starts_of_the_molecule": 26, "channels_ranked_by_the_learned_potential": 2, "saddles_sought": 0, "saddles_that_it_found": 0}, "doubts": ["Some of these results are doubtful; see the notes after them."], "channels": [{"reaction": "IrO3 → IrO2 + O", "how": "a ligand leaves the metal", "products_less_the_molecule": {"enthalpy_at_298_K_kJ_per_mol": {"ωB97M-V": 387.3, "PBE0-D3(BJ)": 415.4, "r²SCAN-D4": 478.9, "ωB97M(2)": 408.5, "CCSD(T)": 411.8}, "agreement": "They agree on its sign, and span 92 kJ/mol, or 24% of ωB97M-V's.", "the_same_in_plane_waves": {"rev-vdW-DF2": 498.8, "r²SCAN+rVV10": 482.8, "optB88-vdW": 487.4, "RPBE": 463.6}, "spin–orbit_shift_within_those_kJ_per_mol (self-consistent two-component PBE0's)": 2.9, "PBE0-D3(BJ)_entropy_at_298_K_and_1_bar_J_per_mol_K": 130}, "ceiling_on_the_forward_rate_at_300_°C": {"log10_per_s_in_100_Pa_of_N2": {"ωB97M-V": -22.1, "PBE0-D3(BJ)": -24.5, "r²SCAN-D4": -30.0, "ωB97M(2)": -23.9, "CCSD(T)": -24.2}, "in_ωB97M-V": {"at_high_pressure": {"log10_per_s": -18.6, "Arrhenius_energy_kJ_per_mol": 384, "log10_of_the_prefactor_per_s": 16.4}, "log10_of_the_share_of_10_Pa_of_this_reactant_that_this_step_alone_would_split_at_equilibrium": -12.3}}}], "these_channels_together": {"conditions": "10 Pa of the vapour in 100 Pa of N2. In ωB97M-V at 300 °C the fastest is IrO3 → IrO2 + O, which has only a ceiling. It's for single molecules, with no oligomer counted.", "fastest_of_them_at_300_°C": "the same in every method", "log10_of_the_ceiling_on_the_forward_rate_per_s": {"100 °C": {"ωB97M-V": -40.4, "PBE0-D3(BJ)": -44.2, "r²SCAN-D4": -52.8, "ωB97M(2)": -43.2, "CCSD(T)": -43.7}, "200 °C": {"ωB97M-V": -29.2, "PBE0-D3(BJ)": -32.2, "r²SCAN-D4": -38.9, "ωB97M(2)": -31.5, "CCSD(T)": -31.8}, "300 °C": {"ωB97M-V": -22.1, "PBE0-D3(BJ)": -24.5, "r²SCAN-D4": -30.0, "ωB97M(2)": -23.9, "CCSD(T)": -24.2}, "400 °C": {"ωB97M-V": -17.0, "PBE0-D3(BJ)": -19.1, "r²SCAN-D4": -23.7, "ωB97M(2)": -18.6, "CCSD(T)": -18.8}}, "spread_across_methods_in_powers_of_ten": {"100 °C": 12.4, "200 °C": 9.7, "300 °C": 7.9, "400 °C": 6.7}, "°C_at_which_the_ceiling_on_the_forward_rate_reaches_0.01_per_s": {"ωB97M-V": "over 800", "PBE0-D3(BJ)": "over 800", "r²SCAN-D4": "over 800", "ωB97M(2)": "over 800", "CCSD(T)": "over 800"}, "°C_at_which_IrO3 → IrO2 + O_alone_would_split_1%_of_10_Pa_of_its_reactant_at_equilibrium": {"ωB97M-V": "over 800", "PBE0-D3(BJ)": "over 800", "r²SCAN-D4": "over 800", "ωB97M(2)": "over 800", "CCSD(T)": "over 800"}}, "species": [{"species": "IrO3", "spin_in_ωB97M-V": "broken-symmetry doublet", "spins_relaxed_in_DFT": ["doublet", "quartet"], "in_PBE0-D3(BJ)": {"ligands": [{"ligand": "O", "count": 2, "distances_Å": {"Ir–O": [1.708]}, "summed_bond_order": 1.4, "intrinsic_charge_e": -0.54}, {"ligand": "O", "count": 1, "distances_Å": {"Ir–O": [1.675]}, "summed_bond_order": 1.45, "intrinsic_charge_e": -0.53}], "centre's_charge_e": {"intrinsic": 1.61, "Bader": 1.89}, "dipole_moment_D": 0.65, "highest_filled_level_eV": -8.5, "orbital_gap_eV": 3.46, "zero_point_energy_kJ_per_mol": 20.7, "entropy_at_298_K_J_per_mol_K": 309, "atoms_Å": "Ir 0.000 0.000 0.000; O 1.237 0.748 -0.911; O 0.099 -1.533 0.667; O -1.351 1.037 0.135"}}, {"species": "IrO2", "spin_in_ωB97M-V": "doublet", "spins_relaxed_in_DFT": ["doublet", "quartet", "sextet"], "in_PBE0-D3(BJ)": {"ligands": [{"ligand": "O", "count": 2, "distances_Å": {"Ir–O": [1.679]}, "summed_bond_order": 1.56, "intrinsic_charge_e": -0.59}], "centre's_charge_e": {"intrinsic": 1.18, "Bader": 1.47}, "atoms_Å": "Ir 0.000 0.000 0.000; O 1.085 0.710 1.066; O -1.366 -0.650 -0.729"}}, {"species": "O", "spin_in_ωB97M-V": "triplet", "other_low_spins'_electronic_energies_over_it_kJ_per_mol": {"broken-symmetry singlet": {"ωB97M-V": 85.8, "PBE0-D3(BJ)": 72.3, "r²SCAN-D4": 61.5, "ωB97M(2)": 87.5}}}], "relaxed_again_in_plane_waves": {"method": "From the same search, relaxed in rev-vdW-DF2 with the spin held, and with vibrations by finite differences. Its entropy is harmonic, at 1 bar, with softer modes raised to 50 cm⁻¹.", "species": [{"species": "IrO3", "in_rev-vdW-DF2": {"spin": "doublet", "entropy_at_298_K_J_per_mol_K": 310, "wavenumbers_cm⁻¹_(imaginary_as_negative)": "154 203 282 872 909 968"}}]}, "notes_on_the_results": {"doubts": ["In ωB97M-V, IrO3 is a mixture of spins (⟨S²⟩ is 0.89, against 0.75 for a pure doublet), and its energy isn't corrected for that.", "The DFT code warned of IrO3 in CCSD(T) (reference not lowest), so that method's value is less sure."]}, "run_times": ["search over shapes, conformers and spins, with the learned potential OrbMol-v2, 2 runs (3 to 4 atoms): 20 to 21 s each on 4 vCPUs (AMD EPYC, Intel Xeon).", "rev-vdW-DF2 relaxations and vibrations in plane waves, in the DFT code (4 atoms): 1,264 s on 8 vCPUs (AMD EPYC).", "single points in four functionals in plane waves, in the DFT code, 5 runs (1 to 4 atoms): 57 to 147 s each on 8 vCPUs (AMD EPYC).", "PBE0-D3(BJ) relaxations and vibrations, in the DFT code, 3 runs (1 to 4 atoms): 7 to 1,163 s each on 4 vCPUs (AMD EPYC).", "single points in four functionals, with PBE0's charges and bond orders, in the DFT code, 4 runs (1 to 4 atoms): 4 to 95 s each on 4 vCPUs (AMD EPYC).", "survey of the ways to fall apart, with the learned potential OrbMol-v2 (4 atoms): 13 s on 4 vCPUs (AMD EPYC).", "PBE0 single points without and with spin–orbit coupling, in the DFT code, 3 runs (1 to 4 atoms): 5 to 37 s each on 4 vCPUs (AMD EPYC).", "CCSD(T) in a triple-zeta basis, and MP2 in a quadruple-zeta one, in the DFT code, 3 runs (3 to 4 atoms): 65 to 373 s each on 8 vCPUs (AMD EPYC).", "CCSD(T) in a triple-zeta basis, and MP2 in a quadruple-zeta one, in the DFT code (1 atoms): 3 s on 4 vCPUs (AMD EPYC)."]}